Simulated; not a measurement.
{"fragment": "Ir(CH2CHCH)", "formula": "IrC3H4", "face": "Ir(111)", "about": "Part of a network of reactions for the thermal atomic layer deposition of Ir on itself. The slab was cut from the crystal at rev-vdW-DF2's lattice (a = 3.859 Å), and is 11.1 Å thick, with its lowest 67% of atoms held. In rev-vdW-DF2's tests of this slab with Cl, CO and an adatom, a finer k-mesh than the energies' moved an energy of adsorption by up to 0.02 eV (1.0%), a wider cell (where the site was the same) by 0.05 eV (2.3%), and more held layers by 0.06 eV (2.9%), where the percentages are of those energies' mean size.", "method": "Plane-wave PAW DFT. rev-vdW-DF2 made the structures and vibrations, from starts that learned potentials proposed, and r²SCAN+rVV10, optB88-vdW and RPBE are single points on those structures. optB88-vdW is close kin to rev-vdW-DF2, so their agreement shows little, and RPBE has no dispersion, so it binds large fragments too weakly. A star marks what is adsorbed. Each fragment is alone in its cell on a clean face, where a film that grows is crowded and rough. Energies are electronic, with no zero-point energy unless they say so. The slab is Ir96, with its lowest 64 atoms held, in a cell of 1.03 nm² by 30 Å, with a dipole correction. Its k-mesh is 2×2 shifted for structures and 3×3 shifted for energies, which are extrapolated from a Gaussian smearing of 0.2 eV. Each energy had a search for lower electronic states. rev-vdW-DF2's also tested for a magnet, and the other methods have spin only where it found one. Free molecules and solids were relaxed in rev-vdW-DF2 too, in cells and meshes of their own, and each method has one cutoff for them and the slab. Atoms count as bonded within 1.22 times the sum of their covalent radii plus 0.1 Å, and hollows of different stacking aren't told apart. Wavenumbers are with the slab held still, so by the reduced mass the stretch of a bond to one of its atoms is too low, by up to about half where that atom is much the lighter.", "search": "The learned potential PET-MAD relaxed 112 starts, which were made by docking it at random sites. It then tried 64 changes to the lowest. Another learned potential relaxed 144 more starts. DFT relaxed 5 of the proposed structures.", "known_errors": ["Against 9 binding energies of H, O and small molecules on Ru, Rh and Ir, derived from measurements, the mean absolute error was 0.33 eV (29% of the mean size) in rev-vdW-DF2, 0.49 (43%) in r²SCAN+rVV10, 0.33 (29%) in optB88-vdW and 0.29 (25%) in RPBE. In rev-vdW-DF2, all of them were too strong. RPBE's error is mostly that of NH₃ and two alkanes, which it binds too weakly or not at all. In rev-vdW-DF2, 7 differences between them of over 0.2 eV (0.61 on average) were 25% off, and 100% had the right sign. So rev-vdW-DF2 missed our pass mark (0.2 eV and 25%, with differences under 50% off and 85% right in sign). Trends between faces are barely tested. No measured case had a halogen, a precursor or a large ligand, or was on Mo or a compound.", "In all 26 whole reactions that were checked against tabulated enthalpies (of metal halides, carbonyls and RuO₄), all four methods put the way from the gaseous precursor to the film too far uphill, by a mean 1.6 to 1.9 eV a molecule (47% to 57% of the mean size). Their spread doesn't show this error, and how it's shared among the steps is unknown.", "A random 75 early fragments were searched again, about three times as hard and from another seed. In rev-vdW-DF2 that found a state over 0.1 eV lower (3% of a mean formation energy) in 6 of them, by at most 0.8 eV. The larger ones among them had had about 50 to 65 starts on PET-MAD, where later ones have 112."], "first_starts_that_became_something_else_on_PET-MAD": {"Ir(CH2CH)(CH)*": 1}, "formation_energy_eV": {"reaction": "Ir(solid) + 3 CH4(g) → Ir(CH2CHCH)* + 4 H2(g)", "rev-vdW-DF2": 3.65, "r²SCAN+rVV10": 3.88, "optB88-vdW": 3.6, "RPBE": 4.49, "range": "0.89 eV, 23% of their mean size (0.28 eV without RPBE)", "signs": "agree"}, "in_rev-vdW-DF2": {"bonded": "Ir to 3 Ir; C to 1 Ir", "bonds_to_the_slab_Å": {"Ir1–Ir(s)": [2.51, 2.55, 2.63], "C2–Ir(s)": [2.03]}, "own_bonds_Å": {"Ir1–C2": 2.28, "C2–H3": 1.1, "Ir1–C4": 2.13, "C2–C4": 1.44, "C4–H5": 1.09, "Ir1–C6": 2.14, "C4–C6": 1.44, "C6–H7": 1.1, "C6–H8": 1.09}, "bader_charge_e": 0.01, "bader_charges_e": {"Ir1": 0.18, "C2": -0.18, "H3": 0.05, "C4": -0.06, "H5": 0.07, "C6": -0.14, "H7": 0.05, "H8": 0.05}, "work_function_eV": {"clean": 5.75, "with_it": 4.89}, "d_band_centre_of_the_bonded_atoms_when_clean_eV": -2.13, "largest_move_of_a_slab_atom_Å": 0.19, "wavenumbers_cm-1": "66 78 130 139 216 231 318 411 503 619 709 821 901 918 944 1126 1148 1192 1342 1422 2979 2997 3053 3088", "poses_and_their_eV_above_it_on_the_structures_mesh": [["Ir to 3 Ir; C to 1 Ir", 0.0], ["Ir to 3 Ir; C to 1 Ir (×3)", 0.02], ["Ir to 3 Ir; C to 1 Ir", 0.04], ["Ir to 3 Ir; C to 2 Ir; C to 1 Ir", 0.11]], "structure_Å": "Ir1 0.00 0.00 1.99; C2 -1.85 1.33 2.09; H3 -1.48 2.27 2.54; C4 -1.88 0.20 2.98; H5 -2.57 -0.63 2.82; C6 -0.83 0.14 3.95; H7 -0.45 1.07 4.40; H8 -0.74 -0.75 4.58; Ir(s) -1.21 -0.93 -0.01; Ir(s) 0.24 1.58 0.01; Ir(s) 1.60 -0.87 0.09; Ir(s) -2.52 1.50 0.19"}, "run_times": ["a search for a fragment's poses with the learned potential PET-MAD (104 atoms): 576 s on 16 vCPUs (AMD EPYC).", "relaxations with a learned potential, and not DFT (104 atoms): 10 s on one shared H100.", "rev-vdW-DF2 relaxation of a slab, 6 runs (96 to 104 atoms): 58 to 495 s each on 16 vCPUs (AMD EPYC).", "rev-vdW-DF2 single point on a slab, with a search for lower electronic states, 4 runs (96 to 104 atoms): 37 to 809 s each on 16 vCPUs (AMD EPYC).", "r²SCAN+rVV10 single point on a slab, with a search for lower electronic states, 2 runs (96 to 104 atoms): 276 to 407 s each on 16 vCPUs (AMD EPYC).", "optB88-vdW single point on a slab, with a search for lower electronic states, 2 runs (96 to 104 atoms): 70 to 123 s each on 16 vCPUs (AMD EPYC).", "RPBE single point on a slab, with a search for lower electronic states, 2 runs (96 to 104 atoms): 52 to 86 s each on 16 vCPUs (AMD EPYC).", "rev-vdW-DF2 force constants of an adsorbate by finite differences in the DFT code, 2 runs (104 atoms): 959 to 1,028 s each on 16 vCPUs (AMD EPYC)."]}